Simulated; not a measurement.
{"formula": "Rb2Na3ReO6", "space_group": "C2/m", "property": "point defect", "of": {"defect": "Na on Rb's site"}, "method": {"name": "r²SCAN supercell at one k-point, searched from several starting structures in PBEsol, corrected for its size, and set against HSE06's band edges", "program": "VASP 6.6.1, with our DFT code for the band edges and the permittivity, and pydefect 0.10.1 for the correction", "known_error": "This sort of defect wasn't checked systematically, but donors' levels deeper than 0.1 eV were 0.4 eV from measured ones on average, and anion vacancies' 0.6 eV, and localised holes were up to 0.8 eV too deep; formation energies were 0.5 eV off for Schottky and Frenkel pairs, nearly all in halides, and a like calculation of neutral oxygen vacancies was 0.8 eV off."}, "notes": ["Charges from +2 to −2 were calculated, in a supercell of 48 atoms whose images lie 9.6 Å apart. There, at one mean-value k-point, away from Γ, VASP relaxed 16 defect structures with PBEsol, and then, with r²SCAN, the best at each charge that the defect held. A relaxation stops, often at its first step in the second functional, once it is predicted to gain under 4 meV more in the first or 8 meV in the second, and that gain is counted. One that runs out of steps may have up to 50 meV left. The size correction (after Kumagai and Oba) uses a static permittivity of 10.0 to 17.6 by axis.", "The remaining notes are on the crystal's structure and ground state.", "The gap in r²SCAN is typically 20 to 30% too narrow, by our tests."], "caution": "Some of these results are doubtful; see the notes after them.", "structure": {"cell": {"a": 5.78, "b": 10.392, "c": 6.466, "beta": 115.15}, "sites": [["Rb", "4g", 0, 0.3251, 0], ["Na", "2a", 0, 0, 0], ["Na", "4h", 0, 0.1659, 0.5], ["Re", "2d", 0, 0.5, 0.5], ["O", "4i", 0.3033, 0, 0.6673], ["O", "8j", 0.2179, 0.371, 0.6952]], "relaxed_in": "r²SCAN", "starting_structure": "a calculated one from the Open Quantum Materials Database"}, "values": {"host_band_gap_eV": 3.54, "stable_charges": [2, 1, 0], "transition_levels": [{"charges": "+2/+1", "above_valence_band_eV": null, "below_conduction_band_eV": null}, {"charges": "+1/0", "above_valence_band_eV": 1.23, "below_conduction_band_eV": 2.31, "kind": "hole localised at the defect"}], "formation_energy_with_fermi_level_at_valence_band_top_eV": {"+2": -1.84, "+1": -1.24, "0": -0.02, "-1": 3.67}, "formation_energy_with_fermi_level_in_mid_gap_eV": -0.02, "growth_for_these_energies": {"favours_the_defect": "most", "chemical_potentials_from_elements_at_0_K_eV": {"Na": -1.48, "Rb": -1.16}, "in_equilibrium_with": ["the phases into which the crystal would decompose, in its place", "solid Na₅ReO₆ from the Materials Project", "solid Rb₅ReO₆ (structure by analogy)"]}, "unpaired_electrons": {"+2": 0, "+1": 1, "0": 0}, "capture_of_a_carrier": {"charge_before": 1, "captures": "electron", "zero_phonon_line_eV": 2.31, "relaxation_energy_eV": 1.45, "mean_phonon_energy_meV": 51, "huang_rhys_factor": 28.4, "classical_barrier_to_nonradiative_capture_eV": 0.13, "emission_peak_if_radiative_eV": 0.86, "emission_width_at_300_K_eV": 0.74}}, "ground_state": {"method": "r²SCAN", "program": "our DFT code", "energy_above_hull_meV_per_atom": 43, "magnetic_order": "none"}, "notes_on_the_results": {"notes": ["Aligned by the mean electrostatic potential, HSE06's valence-band top lies 0.73 eV below r²SCAN's, and its conduction-band bottom 0.31 eV above r²SCAN's, whose gap is 2.50 eV with the supercell's settings. These values leave out spin–orbit coupling, which narrows the ground state's gap by 0.05 eV. Unless it is said below, a deep level stays put while those edges move, so its depth changes by that edge's shift.", "The level (+2/+1) isn't settled, since if the localised hole comes out too deep, it comes out too near the valence band. The crossing (+2/0) doesn't depend on that, and lies 0.91 eV above the valence-band top. At the level (+1/0) the hole is localised on a single O (one with 4 Na, 1 Rb and 1 Re neighbours). Its energy is taken from the orbital that it empties, in the distorted cell with that orbital filled, since r²SCAN would spread it out, and moves with the valence-band top from r²SCAN to HSE06. No negative state was found to be stable in the gap (though the crossing (0/−1) lies only 0.14 eV inside the conduction band).", "At a charge of 0, it has 6 O at 2.37 to 2.91 Å, where Rb had 6 O at 2.67 to 2.82 Å. At a charge of +2, it has 6 O at 2.30 to 3.02 Å, where Rb had 6 O at 2.67 to 2.82 Å, and lies 0.5 Å off the site, and 2 O atoms have moved 0.7 to 0.8 Å towards the defect's site, and two O have formed a bond of 1.52 Å. At a charge of +1 the defect has the localised hole. 65% of its orbital is on one O, with 25% on another O nearby. The first O's bond to Re, of 1.92 Å, lengthens by 0.14 Å, its 4 bonds to Na, of 2.38 to 2.69 Å, change by between −0.09 and +0.48 Å, and its bond to Rb, of 2.72 Å, lengthens by 0.04 Å. The O moves 0.26 Å relative to those neighbours.", "These energies put the crystal 43 meV per atom above its competing phases of other formulas, so it is taken as level with them, which narrows the chemical potentials' range or fixes them.", "At a charge of +1 the defect can capture an electron from the conduction-band bottom, which frees 2.31 eV. The atoms then move, by 3.4 amu^½ Å in mass-weighted distance, and give 1.45 eV to phonons, so the emission peaks at 0.86 eV. Of that relaxation, 0.44 eV is the correction for the cell's size, mostly for the ions' polarisation beyond it. The motion and its forces are only those within the cell. By the forces that set off that motion, the phonons' mean energy is 51 meV, and so the Huang–Rhys factor is 28. That makes the band 0.64 eV wide at half its height in the cold, and 0.74 eV at 300 K. The two states' parabolas cross 0.13 eV up, which is the classical barrier to capture without light. Any error in HSE06's gap passes into these energies. Stiff modes rule the phonons' mean energy, so the Huang–Rhys factor is a lower bound. The electron is taken from its band's edge, though by this method it first traps itself in this crystal, by 0.60 eV, which would lower the zero-phonon line by as much. In our tests in GaN, this method's emission peaks were 0.15 to 0.9 eV too low.", "By this method a hole also traps itself in the perfect crystal, by 1.04 eV, so no more than the rest of its depth binds it to the defect.", "These numbers aren't settled, and are only for information. Counted from the valence-band top, the runs put the level (+2/+1) at 0.60 eV.", "O₂ is taken as no richer than at 1000 K and 1 bar, and all else is at 0 K. With the Fermi level less than 1.24 eV above the valence-band top its energy is below zero, so it would form until it had pushed the Fermi level back. When neutral it costs about nothing, so it mixes freely with the host.", "At a charge of −1, where it isn't stable, the last carriers may be the band's own, which only so small a cell holds near the defect. An electron that might trap itself beside it wasn't sought. This Na has no valence electron left to give once the defect's charge is 0, so at +2 the further holes are on the host's atoms. Only the nearest neighbours are listed, so longer bonds may be left out. HSE06 often makes so wide a gap too narrow, by a few tenths of an eV or, in the widest, by over 2 eV, so levels may lie further from one edge or both than is given, and one just inside the true gap may be missed. The edges' error also passes into the formation energies of charged states, and of those with a shallow or localised carrier."]}, "run_times": {"this_property": ["Our DFT code, r²SCAN single point (12 atoms, 4×4×4 k-mesh): 11 s on 4 vCPUs (Intel Xeon).", "Our DFT code, HSE06 single point (12 atoms, 4×4×4 k-mesh): 22 s on 16 vCPUs (AMD EPYC).", "Our DFT code, r²SCAN single point with band energies (12 atoms, 5×5×5 k-mesh, bands at 4 k-points): 13 s on 4 vCPUs (Intel Xeon).", "Our DFT code, r²SCAN DFPT Γ-point phonons, permittivity and Born charges with their ground state (12 atoms, 100 k-points, further k-points of its own for the field's response): 41 s on 16 vCPUs (Intel Xeon).", "pydefect, finite-size charge corrections, 23 runs: 2 to 3 s each on 4 vCPUs, summing to 50 s.", "Its runs, timed or not, include those on the perfect crystal, and any on an element, but not those behind its hull of competing phases."]}}